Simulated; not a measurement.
{"formula": "C6H8KN5O2", "space_group": "C2/c", "property": "relaxed structure and formation energy", "method": {"name": "r²SCAN+rVV10", "program": "dft", "known_error": "On molecular and organic crystals with hydrogen in our tests, none with a Hubbard U, it put 14 formation energies 0.1 eV per atom below their measured enthalpies, and made volumes 5% too small, on average. Its competing phases and elements may have used one too. Put on one zero, their energies agreed within 0.13 meV per atom in nine of ten, but about one magnetic run in fifty ended in another state."}, "notes": ["The hull is built from a list of measured and predicted phases of these elements, in the same method. Most of those were relaxed by a learned potential and then loosely by DFT, which in a few left the potential's cell as it was.", "The formation energy leaves out zero-point energy, which matters with so much hydrogen.", "An organic compound can lie far above the hull and still keep, since its bonds change only over high barriers.", "The groups are judged by their atoms' distances, and leave out bonds to metals.", "A label such as C1 counts that element's sites, in the structure's order.", "The formation energy is relative to bcc K, graphite, O₂ molecules, N₂ molecules and H₂ molecules.", "Our list of phases has no other structure of this formula, so none was compared.", "The gap in r²SCAN+rVV10 is typically 20 to 30% too narrow, by our tests."], "structure": {"cell": {"a": 12.009, "b": 12.257, "c": 7.041, "beta": 116.21}, "sites": [["K", "4a", 0, 0, 0], ["C", "4e", 0, 0.413, 0.25], ["C", "4e", 0, 0.5316, 0.25], ["C", "8f", 0.101, 0.2415, 0.2762], ["C", "8f", 0.1059, 0.3544, 0.2785], ["O", "8f", 0.1576, 0.0925, 0.8668], ["N", "4e", 0, 0.1845, 0.25], ["N", "8f", 0.0605, 0.3041, 0.7835], ["N", "8f", 0.1015, 0.4062, 0.8061], ["H", "8f", 0.1361, 0.1705, 0.8458], ["H", "8f", 0.1819, 0.1943, 0.2952], ["H", "8f", 0.1898, 0.3958, 0.2974], ["H", "8f", 0.2411, 0.0889, 0.9857]], "relaxed_in": "r²SCAN+rVV10", "before_relaxation": {"source": "a measured one from the Crystallography Open Database", "space_group": "C2/c", "cell": {"a": 12.361, "b": 12.281, "c": 7.343, "beta": 117.25}, "sites": [["K", "4a", 0, 0, 0], ["C", "4e", 0, 0.4124, 0.25], ["C", "4e", 0, 0.5325, 0.25], ["C", "8f", 0.098, 0.2421, 0.2797], ["C", "8f", 0.1028, 0.3539, 0.2821], ["O", "8f", 0.1544, 0.0897, 0.8692], ["N", "4e", 0, 0.1845, 0.25], ["N", "8f", 0.0596, 0.304, 0.7896], ["N", "8f", 0.1, 0.407, 0.8162], ["H", "8f", 0.1346, 0.1588, 0.8579], ["H", "8f", 0.1678, 0.2041, 0.3], ["H", "8f", 0.1742, 0.3897, 0.305], ["H", "8f", 0.2269, 0.0885, 0.9619]]}}, "values": {"formation_energy_eV_per_atom": -0.32, "energy_above_hull_meV_per_atom": 199, "cohesive_energy_eV_per_atom": 4.66, "band_gap_eV": 3.97, "gap_is_direct": false, "least_direct_gap_eV": 3.99, "density_g_per_cm3": 1.58, "volume_Å3_per_atom": 10.57, "magnetic_order": "none", "covalent_groups_of_non_metals_per_formula_unit": {"C6H4N5": 1, "H2O": 2}, "dimensions_of_bonding": 1, "is_polar": false, "nearest_neighbours_Å": {"O–H": 0.98, "C–H": 1.08, "N–N": 1.31, "C–N": 1.34, "C–C": 1.38, "K–O": 2.69}, "neighbours": {"K": "4 O (2 at 2.69 and 2 at 2.70 Å) and 2 N at 2.87 Å [KO₄N₂ octahedron, angles 78 to 102°]", "C1": "3 C (2 at 1.40 and 1 at 1.45 Å)", "C2": "2 N at 1.34 Å and 1 C at 1.45 Å", "C3": "1 H at 1.09 Å, 1 N at 1.34 Å and 1 C at 1.38 Å (N–C–C 124°)", "C4": "1 H at 1.08 Å and 2 C at 1.38 and 1.40 Å (C–C–C 119°)", "O": "2 H at 0.98 Å (106° apart) and 2 K at 2.69 and 2.70 Å (K–O–K 82°)", "N1": "2 C at 1.34 Å (117° apart) and 2 K at 2.87 Å", "N2": "2 N at 1.31 and 1.33 Å (110° apart)", "N3": "1 N at 1.33 Å and 1 C at 1.34 Å (N–N–C 105°)", "H1 and H4": "1 O at 0.98 Å, facing 1 N at 1.81 to 1.83 Å (O–H···N 167 to 175°)", "H2 and H3": "1 C at 1.08 to 1.09 Å"}, "shortest_distances_of_other_pairs_Å": {"K–K": 3.52}, "lowest_mixture_of_other_formulas": [{"formula": "NH3", "space_group": "P2_13", "share_of_atoms": 0.273, "formation_energy_eV_per_atom": -0.365, "structure_is_from": "the Materials Project"}, {"formula": "K2C3O3N3H", "space_group": "Cmcm", "share_of_atoms": 0.273, "formation_energy_eV_per_atom": -1.063}, {"formula": "C3H6N6", "space_group": "P2_1/c", "share_of_atoms": 0.171, "formation_energy_eV_per_atom": -0.23}, {"formula": "C", "share_of_atoms": 0.159}, {"formula": "NH4CH2O2N", "space_group": "Ibam", "share_of_atoms": 0.125, "formation_energy_eV_per_atom": -0.731, "structure_is_from": "the Materials Project"}], "energy_above_that_mixture_meV_per_atom": 199}, "measured": ["Measured at 298 K: a = 12.361 Å, b = 12.281 Å, c = 7.343 Å and β = 117.25° (Cui, Acta Crystallographica E, 2009; COD 2222192). The relaxed volume is 6.2% smaller. In the measured cell, the relaxed fractional coordinates put every atom but H within 0.09 Å of its measured place, and every H within 0.24 Å. A measured place of H is often rough, above all where it was found with X-rays, which hardly see H and put it too near the atom that it is bonded to.", "Measured: volume 11.26 Å³/atom (298 K, diffraction)."], "notes_on_the_results": {"notes": ["DFT reaches this structure both by itself and after a learned potential has taken the relaxation's first steps. No distortion of lower symmetry was looked for, except any that an order of spins or orbitals brings, so the crystal may be unstable against one.", "Its volume ends 6% smaller than in the measured structure from which it began. The calculation leaves out thermal and zero-point expansion.", "The strongest bonds, judged by their lengths, form chains, and the shortest contact between those is N–H at 1.81 Å. Between atoms other than H it is O–N at 2.79 Å.", "The relaxed crystal is itself among the listed phases, and the Materials Project or the COD lists a sample in its space group.", "No moments survive from a start with parallel spins.", "The band gap is indirect, from the zone-boundary point k = (0.5, 0.5, 0) to Γ. The least direct gap lies at Γ. Here k is in the reciprocal axes of the conventional cell."]}, "run_times": {"relaxation_and_ground_state": ["The learned potential PET-MAD, first guess at the structure, which DFT may not use (44 atoms): 20 s on 4 vCPUs (Intel Xeon).", "r²SCAN+rVV10 single point, 2 runs (44 atoms, 18 k-points, spin-polarised): 11 to 12 s each on 16 vCPUs (AMD EPYC).", "r²SCAN+rVV10 relaxation, 5 runs (44 atoms): from 9 s (24 k-points, 2 steps) to 30 s (18 k-points, 13 steps) on 16 vCPUs (AMD EPYC), summing to 92 s.", "r²SCAN+rVV10 single point with band energies, 3 runs (44 atoms, 24 k-points): from 9 s (bands at 8 k-points) to 18 s (bands at 68 k-points) on 16 vCPUs (AMD EPYC), summing to 37 s.", "Together these used 42 vCPU-minutes."]}}